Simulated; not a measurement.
{"formula": "C12H10N2O4SZn", "space_group": "C2/c", "property": "orbital make-up of the electronic states", "method": {"name": "r²SCAN+rVV10, with Löwdin's projections of the states", "program": "our DFT code", "known_error": "In our tests on 61 crystals, our DFT code and VASP agreed within 0.05 eV on a centre and 1 point on a share nine times in ten, but another choice of orbitals often changes a share by 10 to 60% of itself, and typically moves a centre by 0.1 eV, or by 0.3 for an early metal's d and 0.7 for a metal's p."}, "notes": ["Our DFT code projects the states on free atoms' orbitals, made orthogonal by Löwdin's method, and our own script averages over energy, so counts and shares are approximate.", "A shell's centre is the mean energy of the middle 80% of its filled states, over all its element's atoms, and its marks are the means around their 10% and 90% points. Its count includes its share of the bonds, so a formally empty shell has one too.", "In our tests against measurement (in arXiv:1505.05245 and arXiv:2007.11150), r²SCAN put the d states of Zn and Cd 1.6 to 3.2 eV too high.", "Energies are from the valence-band top, and states are counted down to −12 eV, or −17 for Zn 3d. A shell may have gaps between its marks, so its centre is a mean and needn't be a level. Weight in a distant band can pull a mark far out, and the centre too.", "The shares of the highest filled and the lowest empty state are means over any states that are degenerate with them. Those within 0.3 eV can differ, since a flatter band nearby can outweigh that state.", "The rest of the states lies in shells that aren't named, such as most elements' outer s, or in no orbital, as between the atoms. Most metals' empty p shells aren't projected on, so their neighbours' counts and shares take in part of that weight.", "The remaining notes are on the crystal's structure and ground state.", "The gap in r²SCAN+rVV10 is typically 20 to 30% too narrow, by our tests."], "caution": "Some of these results are doubtful; see the notes after them.", "values": {"filled_shells": {"N 2p": {"electrons_per_atom": 3.7, "centre_eV": -4.8, "lower_mark_eV": -9.9, "upper_mark_eV": -1.3}, "H 1s": {"electrons_per_atom": 0.7, "centre_eV": -5.91, "lower_mark_eV": -10.1, "upper_mark_eV": -3.1}, "Zn 3d": {"electrons_per_atom": 9.9, "centre_eV": -4.73, "lower_mark_eV": -6.2, "upper_mark_eV": -2.7}, "C 2p": {"electrons_per_atom": 2.8, "centre_eV": -4.93, "lower_mark_eV": -9.8, "upper_mark_eV": -1.2}, "O 2p": {"electrons_per_atom": 5.0, "centre_eV": -2.83, "lower_mark_eV": -7.0, "upper_mark_eV": -0.4}, "S 3p": {"electrons_per_atom": 1.2, "centre_eV": -6.04, "lower_mark_eV": -7.3, "upper_mark_eV": -3.3}}, "shares_within_0.3_eV_of_the_valence_band_top_percent": {"C 2p": 78, "N 2p": 12, "O 2p": 9, "Zn 3d": 1, "the rest": 1}, "shares_within_0.3_eV_of_the_conduction_band_bottom_percent": {"C 2p": 76, "N 2p": 20, "the rest": 3}, "shares_of_the_highest_filled_state_percent": {"C 2p": 85, "N 2p": 11, "O 2p": 3, "Zn 3d": 1, "the rest": 1}, "shares_of_the_lowest_empty_state_percent": {"C 2p": 78, "N 2p": 18, "O 2p": 1, "the rest": 3}}, "structure": {"cell": {"a": 4.86, "b": 15.242, "c": 16.127, "beta": 95.12}, "sites": [["N", "8f", 0.1329, 0.1046, 0.1571], ["H", "8f", -0.0008, 0.2122, 0.8627], ["H", "8f", 0.0831, 0.0006, 0.0754], ["H", "8f", 0.1285, 0.433, 0.0291], ["H", "8f", 0.1729, 0.3197, 0.4325], ["H", "8f", 0.2025, 0.2162, 0.2299], ["Zn", "4e", 0, 0.0336, 0.25], ["C", "8f", 0.0257, 0.3188, 0.9532], ["C", "8f", 0.0858, 0.2757, 0.8802], ["C", "8f", 0.1593, 0.3989, 0.9716], ["C", "8f", 0.167, 0.2848, 0.4911], ["C", "8f", 0.177, 0.0648, 0.0851], ["C", "8f", 0.2543, 0.3159, 0.8275], ["O", "8f", 0.183, 0.3662, 0.3074], ["O", "8f", 0.1712, 0.4767, 0.1988], ["S", "4e", 0, 0.4179, 0.25]], "relaxed_in": "r²SCAN+rVV10", "starting_structure": "a measured one from the Crystallography Open Database"}, "ground_state": {"method": "r²SCAN+rVV10", "program": "our DFT code", "energy_above_hull_meV_per_atom": 241, "magnetic_order": "none"}, "notes_on_the_results": {"notes": ["What a shell has below the lowest energy that is counted, as in the 2s bands of N, O and F, is left out, so its count can be short. That limit may run through a band here, so the marks and centres of H 1s may depend on it."]}, "run_times": {"this_property": ["Our DFT code, r²SCAN+rVV10 single point with density of states (60 atoms, 108 k-points, 576-point k-mesh for the density of states): 2.8 min on 16 vCPUs (AMD EPYC)."]}}